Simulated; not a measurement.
{"material": "amorphous SiO₂/largely crystalline HfO₂ with an oxide layer of 50% Na and 50% Zr", "family": "dipole layers between amorphous silica and largely crystalline hafnia", "design": {"dopant": "Zr", "codopant": "Na", "share": 50}, "added_cations_1e14_per_cm2": {"Na": 3.63, "Zr": 3.63}, "method": "Learned potentials made this structure. NEP89 quenched the two films, and PET-MAD relaxed them, and then, with every mass set to 25 u, melted the middle of the stack at 5000 K, held it at 3200 K for 4.5 ps, cooled it to 1400 K in 9 ps and then to 100 K, and relaxed it. r²SCAN at 500 eV (PAW, Γ point, dipole correction) then relaxed it for up to 12 steps, towards 0.12 eV/Å. Atoms tagged 0 stayed where the potentials put them, and those tagged 2 moved as one body. The undoped stacks' and crystalline oxides' values were calculated beforehand in the DFT code, with the same PAW files. A threshold shift is the vacuum step of a blank, which is the same stack with a layer of HfO₂, less this stack's.", "check_against_measurements": "This method missed its check: for six elements, differences between mean shifts were 0.32 V off, where 0.25 was allowed and predicting no change gives 0.44. That supports a large change's direction, and not its size. The other quantities are unchecked. No measured shift was compared for Na. No measured shift was compared for Zr.", "limits": "There is no silicon channel, gate metal or fixed charge, and the layer was put at the interface by hand. The potentials have no explicit long-range electrostatics. PET-MAD's energies favour large dipoles more than r²SCAN's do, so it probably exaggerates differences between layers. The slab's free faces can set its gap. The melt's height is fixed by an assumed volume for each oxide, which the added thickness mostly repeats.", "note": "This is one small glass. Its step scatters from glass to glass by 0.6 to 1.2 V, depending on the layer, so only the mean of many is a prediction. A state's shares are as the DFT code divides it among the atoms, and another division would give other shares.", "zero_of_the_shifts": "The blank only adds HfO₂ to HfO₂, which should shift nothing, yet its vacuum step lies 0.26 ± 0.05 V from that of the stack with no layer, for an unknown cause. So the zero of these shifts is unsure by about that much, and those from the blank were mostly more negative than the measured ones.", "threshold_shift_of_all_cells_V": {"mean": -0.966, "standard_error": 0.083, "cells": 127, "mean_from_the_stack_with_no_layer": -0.701}, "r2SCAN": {"vacuum_step_hafnia_less_silica_eV": 0.468, "slab_gap_eV": 3.656, "highest_filled_state_shares": {"Si": 0.0, "O": 0.95, "Hf": 0.05, "Zr": 0.0, "Na": 0.0}, "lowest_empty_state_shares": {"Si": 0.3, "O": 0.65, "Hf": 0.01, "Zr": 0.01, "Na": 0.03}, "threshold_shift_V": -1.709, "largest_force_left_eV_per_angstrom": 0.098, "dopants": {"Na": {"effective_coordination_number": 4.18, "oxygen_bond_angstrom": 2.36, "share_of_its_oxygens_on_Si": 0.81, "share_of_its_oxygens_on_Hf": 0.56}, "Zr": {"effective_coordination_number": 4.91, "oxygen_bond_angstrom": 2.046, "share_of_its_oxygens_on_Si": 0.3, "share_of_its_oxygens_on_Hf": 0.85}}, "Si_O_Si_bridges": 38, "oxygens_on_one_Si": 20, "O_O_bonds": 0}, "structure_from_the_learned_potentials": {"cell_angstrom": [10.5, 10.5, 28.0], "elements": "Si Si O O O O Si Si O Si Si Si O O Si O O O O O Si Si Si O Si Si O O Si Si O Si O O O O O Si Si O O O O O O O O O O O Si O Si O O O Si O O O Si O O O O O O O O Si Si O O O O O Hf Hf Hf O O O Hf O O O O O Hf O Hf O Hf O O O O Hf O O Hf O Hf Hf Hf O O Hf Hf O Hf O O O O O Hf O O O O O Hf Hf Hf O Hf O Hf O O O O O O Hf O O O O O Hf O Hf Zr O O Zr O Zr Na Na O O O Na Na O O O O Zr", "tags": "111011101000100000101010100111110001000011100110010010100101111001100101112111111212122221212121122212221112112222121112212121122211112222221121111111111111111111", "positions_angstrom": [[9.537, 10.148, 14.724], [8.03, 1.08, 8.951], [1.761, 5.667, 9.324], [2.651, 1.291, 7.01], [9.912, 9.098, 15.887], [10.256, 9.799, 13.293], [1.397, 4.356, 12.562], [8.625, 1.405, 5.901], [8.595, 2.326, 12.431], [2.862, 2.906, 6.941], [1.826, 6.92, 8.294], [10.411, 3.842, 5.851], [2.117, 3.808, 11.12], [6.499, 3.457, 7.174], [7.624, 4.631, 7.218], [4.256, 3.054, 6.019], [7.015, 5.874, 6.394], [8.949, 10.359, 5.478], [7.16, 8.494, 12.356], [7.37, 8.236, 5.352], [9.583, 1.996, 11.2], [3.783, 0.12, 7.048], [2.806, 4.491, 9.794], [3.461, 9.398, 6.017], [7.429, 7.331, 11.222], [7.291, 8.768, 8.559], [8.755, 1.414, 7.544], [3.212, 6.874, 15.05], [3.84, 3.573, 17.231], [7.736, 3.709, 9.893], [0.511, 6.732, 14.784], [4.543, 6.781, 10.999], [2.096, 7.242, 5.147], [6.136, 8.044, 7.669], [7.091, 1.838, 5.415], [2.054, 5.842, 12.836], [9.135, 4.276, 6.764], [0.604, 6.722, 5.635], [6.324, 7.329, 6.205], [3.176, 3.6, 8.399], [2.389, 0.87, 14.065], [7.918, 9.961, 14.395], [7.077, 2.325, 9.368], [7.843, 4.937, 8.782], [9.776, 2.42, 5.269], [7.889, 8.159, 9.906], [1.598, 8.342, 9.045], [1.421, 3.504, 6.434], [3.222, 7.095, 7.47], [9.343, 3.328, 10.171], [3.409, 7.758, 5.992], [8.639, 8.682, 7.6], [7.345, 8.446, 13.994], [4.869, 7.239, 5.483], [10.34, 4.606, 12.334], [10.0, 7.893, 5.37], [8.78, 8.806, 5.951], [2.524, 9.99, 10.906], [7.026, 10.352, 8.807], [8.584, 6.302, 11.617], [1.902, 6.947, 14.042], [6.103, 6.628, 10.695], [1.647, 3.443, 13.868], [5.224, 0.85, 6.823], [3.758, 9.966, 8.509], [1.942, 7.745, 17.528], [4.065, 5.267, 10.477], [0.204, 5.249, 5.014], [0.657, 6.54, 7.252], [2.948, 9.119, 9.641], [5.748, 2.313, 6.302], [9.019, 0.788, 10.21], [8.477, 7.358, 14.273], [6.906, 2.104, 19.417], [8.177, 2.375, 22.98], [8.911, 7.926, 18.096], [9.378, 7.127, 16.071], [4.723, 1.176, 15.094], [3.355, 6.401, 16.996], [9.927, 1.226, 15.083], [5.005, 10.441, 13.511], [2.927, 5.88, 22.974], [6.801, 7.512, 18.219], [0.119, 2.378, 22.923], [0.311, 3.287, 16.639], [8.179, 5.874, 22.976], [2.92, 9.379, 22.978], [0.073, 7.631, 20.967], [9.324, 7.627, 22.553], [4.376, 7.26, 12.505], [6.737, 9.375, 21.453], [5.806, 0.754, 16.665], [9.324, 0.624, 22.555], [8.925, 3.827, 18.373], [7.85, 4.122, 21.164], [6.641, 5.296, 13.478], [5.534, 2.87, 14.476], [4.071, 0.626, 22.553], [5.323, 0.625, 20.969], [7.852, 0.623, 21.167], [0.422, 4.27, 18.527], [5.324, 7.624, 20.966], [4.071, 7.628, 22.55], [4.073, 4.127, 22.555], [5.667, 0.627, 18.653], [4.656, 4.792, 16.429], [9.026, 1.087, 17.758], [1.487, 5.88, 21.447], [4.254, 8.664, 13.994], [6.774, 5.867, 19.301], [6.737, 5.874, 21.452], [7.851, 7.626, 21.165], [5.323, 4.125, 20.97], [0.074, 0.626, 20.967], [1.309, 0.661, 17.053], [0.12, 5.879, 22.92], [0.264, 7.534, 18.816], [7.001, 4.082, 11.235], [4.823, 3.002, 18.344], [2.601, 7.63, 21.159], [2.602, 0.629, 21.162], [3.812, 10.486, 18.666], [6.736, 2.372, 21.453], [8.353, 4.417, 12.768], [1.484, 9.38, 21.448], [8.438, 3.961, 14.81], [1.385, 2.113, 15.342], [0.115, 9.38, 22.923], [1.488, 2.378, 21.45], [2.926, 2.379, 22.979], [7.407, 6.357, 16.563], [6.6, 9.394, 19.104], [3.289, 2.409, 16.198], [1.244, 5.898, 19.432], [5.362, 9.375, 22.921], [9.324, 4.123, 22.551], [5.368, 2.375, 22.927], [5.37, 5.879, 22.926], [8.172, 9.375, 22.986], [2.602, 4.128, 21.164], [1.009, 9.452, 19.171], [6.831, 3.909, 18.72], [0.074, 4.124, 20.965], [0.139, 0.779, 18.771], [1.492, 10.489, 12.552], [1.097, 2.438, 19.259], [2.582, 4.535, 17.682], [6.487, 4.673, 15.285], [0.545, 1.541, 11.667], [8.87, 2.663, 16.514], [9.988, 5.558, 9.92], [7.032, 0.586, 12.476], [3.91, 7.886, 10.019], [3.654, 9.691, 15.715], [5.991, 8.118, 14.772], [10.089, 7.517, 12.733], [5.028, 4.036, 12.396], [4.845, 7.409, 17.654], [6.982, 3.356, 16.836], [10.406, 5.978, 17.394], [2.121, 8.46, 13.401], [2.628, 9.697, 17.407]]}, "structure_after_r2SCAN": {"cell_angstrom": [10.5, 10.5, 28.0], "elements": "Si Si O O O O Si Si O Si Si Si O O Si O O O O O Si Si Si O Si Si O O Si Si O Si O O O O O Si Si O O O O O O O O O O O Si O Si O O O Si O O O Si O O O O O O O O Si Si O O O O O Hf Hf Hf O O O Hf O O O O O Hf O Hf O Hf O O O O Hf O O Hf O Hf Hf Hf O O Hf Hf O Hf O O O O O Hf O O O O O Hf Hf Hf O Hf O Hf O O O O O O Hf O O O O O Hf O Hf Zr O O Zr O Zr Na Na O O O Na Na O O O O Zr", "tags": "111011101000100000101010100111110001000011100110010010100101111001100101112111111212122221212121122212221112112222121112212121122211112222221121111111111111111111", "positions_angstrom": [[9.686, 10.082, 14.693], [8.037, 1.074, 8.955], [1.798, 5.665, 9.319], [2.651, 1.291, 7.01], [10.09, 9.028, 15.842], [10.364, 9.736, 13.239], [1.511, 4.322, 12.55], [8.625, 1.405, 5.901], [8.728, 2.306, 12.412], [2.862, 2.906, 6.941], [1.826, 6.92, 8.294], [10.411, 3.842, 5.851], [2.187, 3.776, 11.092], [6.499, 3.457, 7.174], [7.624, 4.631, 7.218], [4.256, 3.054, 6.019], [7.015, 5.874, 6.394], [8.949, 10.359, 5.478], [7.254, 8.434, 12.351], [7.37, 8.236, 5.352], [9.673, 1.965, 11.156], [3.783, 0.12, 7.048], [2.85, 4.488, 9.788], [3.461, 9.398, 6.017], [7.508, 7.294, 11.201], [7.291, 8.768, 8.559], [8.755, 1.414, 7.544], [3.374, 6.81, 15.023], [4.036, 3.493, 17.186], [7.784, 3.698, 9.89], [0.672, 6.657, 14.735], [4.633, 6.754, 10.959], [2.096, 7.242, 5.147], [6.136, 8.044, 7.669], [7.091, 1.838, 5.415], [2.216, 5.784, 12.81], [9.135, 4.276, 6.764], [0.604, 6.722, 5.635], [6.324, 7.329, 6.205], [3.176, 3.6, 8.399], [2.524, 0.811, 14.0], [8.064, 9.899, 14.378], [7.099, 2.329, 9.357], [7.843, 4.937, 8.782], [9.776, 2.42, 5.269], [7.903, 8.166, 9.893], [1.632, 8.33, 9.069], [1.421, 3.504, 6.434], [3.222, 7.095, 7.47], [9.397, 3.297, 10.124], [3.409, 7.758, 5.992], [8.639, 8.682, 7.6], [7.487, 8.383, 13.982], [4.869, 7.239, 5.483], [10.464, 4.606, 12.288], [10.0, 7.893, 5.37], [8.78, 8.806, 5.951], [2.652, 9.94, 10.92], [7.026, 10.352, 8.807], [8.685, 6.278, 11.559], [2.069, 6.898, 14.015], [6.19, 6.571, 10.662], [1.764, 3.38, 13.826], [5.224, 0.85, 6.823], [3.758, 9.966, 8.509], [2.143, 7.674, 17.453], [4.126, 5.257, 10.43], [0.204, 5.249, 5.014], [0.657, 6.54, 7.252], [3.012, 9.078, 9.641], [5.748, 2.313, 6.302], [9.043, 0.768, 10.189], [8.637, 7.308, 14.24], [7.141, 2.024, 19.349], [8.436, 2.293, 22.911], [9.119, 7.844, 18.042], [9.559, 7.05, 16.036], [4.942, 1.134, 15.068], [3.544, 6.317, 16.964], [10.1, 1.153, 15.039], [5.171, 10.399, 13.46], [3.186, 5.797, 22.904], [7.002, 7.439, 18.186], [0.377, 2.295, 22.853], [0.507, 3.224, 16.584], [8.438, 5.791, 22.906], [3.179, 9.296, 22.908], [0.331, 7.548, 20.897], [9.582, 7.544, 22.483], [4.482, 7.231, 12.461], [6.995, 9.292, 21.383], [6.039, 0.683, 16.61], [9.583, 0.542, 22.485], [9.126, 3.766, 18.317], [8.108, 4.039, 21.094], [6.797, 5.294, 13.482], [5.746, 2.815, 14.431], [4.329, 0.544, 22.484], [5.581, 0.542, 20.899], [8.11, 0.54, 21.097], [0.632, 4.196, 18.479], [5.582, 7.542, 20.896], [4.329, 7.545, 22.48], [4.332, 4.044, 22.485], [5.9, 0.548, 18.606], [4.845, 4.71, 16.38], [9.245, 1.029, 17.711], [1.746, 5.797, 21.377], [4.411, 8.642, 13.964], [7.011, 5.793, 19.245], [6.996, 5.791, 21.382], [8.109, 7.544, 21.095], [5.581, 4.043, 20.9], [0.333, 0.544, 20.898], [1.521, 0.596, 16.996], [0.378, 5.796, 22.85], [0.487, 7.461, 18.756], [7.091, 4.05, 11.253], [5.016, 2.913, 18.296], [2.859, 7.548, 21.089], [2.86, 0.547, 21.092], [4.049, 10.402, 18.591], [6.994, 2.29, 21.384], [8.482, 4.394, 12.763], [1.743, 9.297, 21.378], [8.627, 3.939, 14.772], [1.563, 2.036, 15.321], [0.373, 9.297, 22.853], [1.746, 2.296, 21.38], [3.184, 2.296, 22.909], [7.595, 6.29, 16.515], [6.83, 9.32, 19.046], [3.489, 2.344, 16.134], [1.478, 5.825, 19.359], [5.62, 9.292, 22.851], [9.582, 4.041, 22.481], [5.626, 2.292, 22.857], [5.628, 5.796, 22.856], [8.431, 9.293, 22.916], [2.86, 4.046, 21.094], [1.252, 9.378, 19.107], [7.032, 3.835, 18.688], [0.332, 4.042, 20.895], [0.358, 0.702, 18.715], [1.586, 10.451, 12.526], [1.312, 2.356, 19.187], [2.776, 4.444, 17.634], [6.679, 4.64, 15.286], [0.64, 1.487, 11.569], [9.06, 2.604, 16.485], [10.076, 5.482, 9.948], [7.182, 0.558, 12.482], [4.002, 7.853, 9.966], [3.83, 9.666, 15.659], [6.129, 8.07, 14.76], [10.235, 7.449, 12.695], [5.144, 4.059, 12.444], [5.047, 7.314, 17.598], [7.177, 3.293, 16.8], [10.608, 5.902, 17.341], [2.258, 8.416, 13.39], [2.832, 9.623, 17.366]]}, "run_times": ["melt and quench of 2 cells with the learned potential PET-MAD, 64 runs (162 atoms): 2,088 to 6,656 s each on 4 vCPUs (AMD EPYC, Intel Xeon).", "r²SCAN relaxation, 127 runs (162 atoms): 109 to 982 s each on 16 vCPUs (AMD EPYC, Intel Xeon).", "HSE06 single point, 4 runs (162 atoms): 477 to 1,001 s each on 16 vCPUs (AMD EPYC, Intel Xeon)."]}